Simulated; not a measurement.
{"formula": "Ni2GaGe2", "space_group": "Pmmn", "property": "relaxed structure and formation energy", "method": {"name": "r²SCAN", "program": "dft", "known_error": "On alloys and other crystals with few anions or none in our tests, it missed measured formation enthalpies by 0.05 eV per atom and volumes by 1.5% on average. Its competing phases and elements may have used any of our builds. Put on one zero, their energies agreed within 0.13 meV per atom in nine of ten, but about one magnetic run in fifty ended in another state."}, "notes": ["A learned potential took the relaxation's first steps, and DFT finished it. No distortion of lower symmetry was looked for, except any that an order of spins or orbitals brings, so the crystal may be unstable against one.", "The hull is built from a list of measured and predicted phases of these elements, in the same method. Most of those were relaxed by a learned potential and then loosely by DFT, which in a few left the potential's cell as it was.", "In our tests the cohesive energies of 22 transition metals missed by 0.4 eV per atom on average, and a compound carries its elements' errors in proportion.", "The states at the Fermi level are averaged over about 0.1 eV.", "A label such as Ni1 counts that element's sites, in the structure's order.", "The formation energy is relative to ferromagnetic fcc Ni, α-Ga and diamond Ge.", "Our list of phases has no other structure of this formula, so none was compared."], "structure": {"origin_choice": 2, "cell": {"a": 4.045, "b": 4.116, "c": 8.364}, "sites": [["Ni", "2a", 0.25, 0.25, 0.0046], ["Ni", "2a", 0.25, 0.25, 0.338], ["Ga", "2b", 0.25, 0.75, 0.1754], ["Ge", "2b", 0.25, 0.75, 0.4961], ["Ge", "2b", 0.25, 0.75, 0.8304]], "relaxed_in": "r²SCAN", "before_relaxation": {"source": "a calculated one from the Alexandria database", "space_group": "Pmmn", "origin_choice": 2, "cell": {"a": 4.113, "b": 4.195, "c": 8.429}, "sites": [["Ni", "2a", 0.25, 0.25, 0.0045], ["Ni", "2a", 0.25, 0.25, 0.3372], ["Ga", "2b", 0.25, 0.75, 0.1759], ["Ge", "2b", 0.25, 0.75, 0.4964], ["Ge", "2b", 0.25, 0.75, 0.8306]]}}, "values": {"formation_energy_eV_per_atom": -0.183, "energy_above_hull_meV_per_atom": 100, "cohesive_energy_eV_per_atom": 4.16, "band_gap_eV": 0.0, "states_at_fermi_level_per_eV_per_atom": 0.29, "unenhanced_sommerfeld_coefficient_mJ_per_K2_per_mol_of_atoms": 0.69, "density_g_per_cm3": 7.93, "volume_Å3_per_atom": 13.93, "magnetic_order": "none", "dimensions_of_bonding": 3, "is_polar": false, "nearest_neighbours_Å": {"Ni–Ge": 2.45, "Ni–Ga": 2.47}, "neighbours": {"Ni1": "4 Ge (2 at 2.45 and 2 at 2.52 Å), 4 Ga (2 at 2.51 and 2 at 2.52 Å) and 5 Ni (1 at 2.79 and 4 at 2.89 Å)", "Ni2": "6 Ge (4 at 2.45 and 2 at 2.46 Å), 2 Ga at 2.47 Å and 1 Ni at 2.79 Å", "Ga": "6 Ni (2 at 2.47, 2 at 2.51 and 2 at 2.52 Å) and 6 Ge (1 at 2.68 and 5 at 2.89 Å)", "Ge1": "4 Ni at 2.45 Å, 1 Ga at 2.68 Å and 5 Ge (1 at 2.80 and 4 at 2.89 Å)", "Ge2": "6 Ni (2 at 2.45, 2 at 2.46 and 2 at 2.52 Å), 1 Ge at 2.80 Å and 5 Ga at 2.89 Å"}, "lowest_mixture_of_other_formulas": [{"formula": "NiGe", "space_group": "Pnma", "share_of_atoms": 0.533, "formation_energy_eV_per_atom": -0.263, "structure_is_from": "the Materials Project"}, {"formula": "Ni2Ga3", "space_group": "P-3m1", "share_of_atoms": 0.333, "formation_energy_eV_per_atom": -0.426, "structure_is_from": "the Materials Project"}, {"formula": "Ge", "share_of_atoms": 0.133}], "energy_above_that_mixture_meV_per_atom": 100}, "notes_on_the_results": {"notes": ["No lower state came from starting with parallel spins."]}, "run_times": {"relaxation_and_ground_state": ["The learned potential PET-OMat, first guess at the structure, which DFT may not use (10 atoms): 7 s on 4 vCPUs (AMD EPYC).", "r²SCAN single point, 5 runs (10 atoms): from 16 s (216 k-points, light settings) to 47 s (576 k-points) on 4 vCPUs (Intel Xeon), summing to 2.4 min.", "r²SCAN relaxation, 2 runs (10 atoms): 13 s (576 k-points, 4 steps) and 15 s (294 k-points, 6 steps) on 16 vCPUs.", "r²SCAN single point with band energies (10 atoms, 320 k-points, bands at 275 k-points): 14 s on 16 vCPUs (Intel Xeon).", "Together these used 21 vCPU-minutes."]}}